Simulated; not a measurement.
{"series": "Selective deposition: Mo(PhEt)₂ [bis(ethylbenzene)molybdenum], after each inhibitor, on two surfaces. The first is bare W(110), and the second is amorphous Si₃N₄ with 4.3 NH₂ and 4.3 NH per nm²", "what_changes": "the inhibitor", "about": "These values are gathered from the members' own records, and the series may have further members that aren't given here. A pair of members is compared in the methods that have both. The methods disagree on it if two put it in opposite orders, each by more than any stated margin, and it's otherwise too close to tell if one is within that margin. Signs are counted likewise. A percentage is null where the mean size is within the margin. Agreement between methods doesn't show that they're right.", "quantities": [{"quantity": "the inhibitor's binding energy on the first clean surface less that on the second, in eV, which is negative where the first binds it more strongly", "methods_and_checks": ["Plane-wave PAW DFT, on periodic slabs. Learned potentials quenched any glass and proposed the poses and paths, and r²SCAN+rVV10 refined the lowest, so it gives the structures, bond lengths and charges. The other functionals' energies are single points on those structures, with hybrids only where the slab has a gap. A lower pose or path may exist, and only a few sorts of first reaction were searched. This method's transition states missed our check against measurements: r²SCAN+rVV10 put 18 of 19, mostly of small molecules on silicon and metals, lower against the gas than experiments do, and was off by 0.38 eV on average (76% of their mean size, or 3.7 decades in a rate at 250 °C), and rev-vdW-DF2 by 0.30 eV (59%). A second check judged r²SCAN+rVV10's mean errors by pass marks that we fixed beforehand. Its measurements are mostly of small molecules, and its desorptions mostly of weakly bound ones, near 200 K. The 55 free-energy barriers to desorption from metals were 22% off, mostly too high, which passes, but is no better than guessing one value for all (rev-vdW-DF2 was 30% off, mostly too low, and misses). Without Au and Ag r²SCAN+rVV10's error is 32%, which would miss. The 31 on bare oxides and graphite were 18% off, which passes (rev-vdW-DF2 was 29% off, and misses). The 20 prefactors of desorption were 1.5 decades off, mostly too high, which only just passes, but is no better than guessing one value for all. The 16 free-energy barriers to a first reaction on metals were 26% off, mostly too low, which misses (rev-vdW-DF2 was 26% off, mostly too low, and misses). The 14 free-energy barriers to a layer's decomposition on metals were 51% off, mostly too high, which misses, and is no better than guessing one value for all (rev-vdW-DF2 was 50% off, and misses). The worst was four times too high, in a perfect layer that left its fragments no free site, and 3 more layers gave no value. The 10 chances that a precursor reacts at a collision were 4.2 decades off, too high in 8, which misses, and is no better than guessing one value for all (rev-vdW-DF2 was 4.0 decades off, too high in 8, and misses). About half of those references are our estimates from the dose that saturates a face, whereas the calculation is for its best site. The 12 chances that H₂ or CH₄ reacts at a collision with a metal were 1.6 decades off, too high in 12, which passes (rev-vdW-DF2 was 1.0 decades off, too high in 10, and passes). The 43 full layers' densities were 27% off, which misses. On metals the outcome was right for 42 of 43 molecules that react on heating, and 18 of 27 that leave whole, which misses. Another 5 of its slowest cases hadn't ended. No rate was checked for a precursor of Mo, Ru or Hf, on a native oxide, or for any precursor on a layer. These are calculated steps on ideal slabs, and no forecast of whether or where a film grows, even where the methods agree. A rule that we built on such steps called 22 of 50 published cases of selective deposition rightly (44%), where always saying “no selectivity” gets 25."], "members": [{"member": "AcOH [acetic acid]", "note": "Its binding on W(110) has these doubts. The bound molecule has a bond far longer than in the gas (C–O, by 21%), so it's only loosely called whole.", "r²SCAN+rVV10": -1.1, "rev-vdW-DF2": -0.89, "optB88-vdW": -0.79}, {"member": "BuSH [butanethiol]", "r²SCAN+rVV10": -1.39, "rev-vdW-DF2": -1.16, "optB88-vdW": -0.95}, {"member": "EtOH [ethanol]", "r²SCAN+rVV10": -0.26, "rev-vdW-DF2": -0.15, "optB88-vdW": -0.1}, {"member": "Hacac [acetylacetone (enol)]", "r²SCAN+rVV10": -2.4, "rev-vdW-DF2": -1.94, "optB88-vdW": -1.57}, {"member": "Si(nPr)(OMe)₃ [trimethoxy(propyl)silane]", "note": "Its binding on W(110) has these doubts. The bound molecule has a bond far longer than in the gas (Si–O, by 26%), so it's only loosely called whole.", "r²SCAN+rVV10": -1.49, "rev-vdW-DF2": -1.22, "optB88-vdW": -0.9}, {"member": "SiMe₂(NMe₂)₂ [bis(dimethylamino)dimethylsilane]", "r²SCAN+rVV10": -1.19, "rev-vdW-DF2": -0.94, "optB88-vdW": -0.69}, {"member": "SiMe₃(NMe₂) [(dimethylamino)trimethylsilane]", "r²SCAN+rVV10": -0.67, "rev-vdW-DF2": -0.47, "optB88-vdW": -0.28}, {"member": "aniline", "r²SCAN+rVV10": -2.79, "rev-vdW-DF2": -2.38, "optB88-vdW": -1.93}, {"member": "butanal", "r²SCAN+rVV10": -2.04, "rev-vdW-DF2": -1.73, "optB88-vdW": -1.46}, {"member": "hexyne [3-hexyne]", "r²SCAN+rVV10": -4.29, "rev-vdW-DF2": -3.79, "optB88-vdW": -3.41}, {"member": "pyridine", "r²SCAN+rVV10": -2.66, "rev-vdW-DF2": -2.26, "optB88-vdW": -1.87}], "agreement": {"margin": 0.05, "all methods": {"on_each_member's_sign": {"agree": 11, "disagree": 0}, "on_each_pair's_order": {"agree": 53, "disagree": 1, "too_close_to_tell": 1}}, "rev-vdW-DF2 against r²SCAN+rVV10": {"on_each_member's_sign": {"agree": 11, "disagree": 0}, "on_each_pair's_order": {"agree": 54, "disagree": 0, "too_close_to_tell": 1}, "mean_difference": 0.305, "mean_absolute_difference_as_percent_of_the_mean_size": 16.5, "mean_absolute_difference_in_changes_between_members_as_percent_of_their_mean_size": 11.0}, "optB88-vdW against r²SCAN+rVV10": {"on_each_member's_sign": {"agree": 11, "disagree": 0}, "on_each_pair's_order": {"agree": 53, "disagree": 1, "too_close_to_tell": 1}, "mean_difference": 0.575, "mean_absolute_difference_as_percent_of_the_mean_size": 31.2, "mean_absolute_difference_in_changes_between_members_as_percent_of_their_mean_size": 21.7}}}]}